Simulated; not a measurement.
{"formula": "Zr3Pt2AuAl3", "space_group": "P-62m", "property": "orbital make-up of the electronic states", "method": {"name": "r²SCAN, with Löwdin's projections of the states", "program": "our DFT code", "known_error": "In our tests on 61 crystals, our DFT code and VASP agreed within 0.05 eV on a centre and 1 point on a share nine times in ten, but another choice of orbitals often changes a share by 10 to 60% of itself, and typically moves a centre by 0.1 eV, or by 0.3 for an early metal's d and 0.7 for a metal's p."}, "notes": ["Our DFT code projects the states on free atoms' orbitals, made orthogonal by Löwdin's method, and our own script averages over energy, so counts and shares are approximate.", "A shell's centre is the mean energy of the middle 80% of its filled states, over all its element's atoms, and its marks are the means around their 10% and 90% points. Its count includes its share of the bonds, so a formally empty shell has one too.", "Energies are from the Fermi level, and states are counted down to −12 eV, or −17 for Zr 4d and Al 3p. A shell may have gaps between its marks, so its centre is a mean and needn't be a level. Weight in a distant band can pull a mark far out, and the centre too.", "Densities of states are of both spins, and are converged to about 5%, except beside narrow peaks and in dips. Those at the Fermi level are averaged over about 0.1 eV, so beside a steep edge they take in its tail.", "The rest of the states lies in shells that aren't named, such as most elements' outer s, or in no orbital, as between the atoms. Most metals' empty p shells aren't projected on, so their neighbours' counts and shares take in part of that weight.", "These states are calculated without spin–orbit coupling, which would split Au 5d and Pt 5d."], "values": {"filled_shells": {"Zr 4d": {"electrons_per_atom": 3.0, "centre_eV": -2.49, "lower_mark_eV": -5.9, "upper_mark_eV": -0.3}, "Pt 5d": {"electrons_per_atom": 8.9, "centre_eV": -4.17, "lower_mark_eV": -5.2, "upper_mark_eV": -2.5}, "Au 5d": {"electrons_per_atom": 9.4, "centre_eV": -6.33, "lower_mark_eV": -7.3, "upper_mark_eV": -5.0}, "Al 3p": {"electrons_per_atom": 2.5, "centre_eV": -3.38, "lower_mark_eV": -7.1, "upper_mark_eV": -0.6}}, "states_at_the_fermi_level_per_eV_per_atom": 0.45, "mean_states_per_eV_per_atom_in_ranges_from_the_fermi_level": {"−1.5 to 0 eV": 0.61, "−0.3 to 0 eV": 0.52, "0 to 0.3 eV": 0.42, "0 to 1.5 eV": 0.61}, "shares_at_the_fermi_level_percent": {"Zr 4d": 55, "Al 3p": 16, "Pt 5d": 10, "Au 5d": 2, "the rest": 17}, "states_at_the_fermi_level_per_eV_per_atom_of_its_element": {"Zr 4d": 0.73, "Pt 5d": 0.2, "Au 5d": 0.071, "Al 3p": 0.22}}, "structure": {"cell": {"a": 6.841, "c": 4.006}, "sites": [["Zr", "3f", 0.4202, 0, 0], ["Pt", "2d", "1/3", "2/3", 0.5], ["Au", "1a", 0, 0, 0], ["Al", "3g", 0.7463, 0, 0.5]], "relaxed_in": "r²SCAN", "starting_structure": "a calculated one from the Open Quantum Materials Database"}, "ground_state": {"method": "r²SCAN", "program": "our DFT code", "energy_above_hull_meV_per_atom": 47, "magnetic_order": "none"}, "notes_on_the_results": {"notes": ["Within 1.5 eV of the Fermi level the density of states, per eV and atom and averaged over about 0.1 eV, is highest (1.36) at +0.95 eV. It stays above half of that from +0.78 to +1.18 eV. Within 1.5 eV of the Fermi level it is lowest (0.13) at +0.55 eV."]}, "run_times": {"this_property": ["Our DFT code, r²SCAN single point with density of states (9 atoms, 324 k-points, 1,936-point k-mesh for the density of states): 57 s on 4 vCPUs (AMD EPYC)."]}}